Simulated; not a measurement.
{"formula": "Ti5Rh6Cu", "space_group": "Immm", "property": "plasma frequency and Fermi velocity", "method": {"name": "r²SCAN", "program": "The DFT code and BoltzTraP2 26.3.1", "known_error": "In our tests on 28 metals, its plasma frequencies missed the measured ones by 13% in the median and were mostly too high, most of all in the magnets Fe and FeSn, at 1.7 and 2.6 times the measured."}, "notes": ["BoltzTraP2 interpolated the bands from 1455 irreducible k-points. The sums over the Fermi surface are at 300 K, without spin–orbit coupling. The plasma frequency is Drude's, unscreened. All electrons are taken to have one mean free path λ, which isn't calculated. Correlations that make electrons heavier are left out."], "values": {"plasma_frequency_eV": 3.36, "rms_fermi_velocity_1e5_m_per_s": 2.94, "resistivity_times_mean_free_path_1e-16_ohm_m2": 13.8, "lowest_plasma_frequency_eV": 1.99, "highest_plasma_frequency_eV": 5.05, "resistivity_times_mean_free_path_along_best_axis_1e-16_ohm_m2": 6.27, "resistivity_times_mean_free_path_along_worst_axis_1e-16_ohm_m2": 36.5}, "structure": {"cell": {"a": 4.176, "b": 6.658, "c": 12.42}, "sites": [["Ti", "2a", 0, 0, 0], ["Ti", "4i", 0, 0, 0.3533], ["Ti", "4j", 0.5, 0, 0.1773], ["Rh", "4h", 0, 0.2721, 0.5], ["Rh", "8l", 0, 0.2368, 0.1687], ["Cu", "2d", 0.5, 0, 0.5]], "relaxed_in": "r²SCAN", "starting_structure": "a calculated one from the Alexandria database"}, "ground_state": {"method": "r²SCAN", "program": "dft", "energy_above_hull_meV_per_atom": 15, "magnetic_order": "none"}, "notes_on_the_results": {"notes": ["The plasma frequency is 5.05 eV along b, 2.11 along a and 1.99 along c, with a root mean square of 3.36. On their own k-mesh, these sums have 0.72 states per eV and atom at the Fermi level.", "The resistivity times λ is 6.27 × 10⁻¹⁶ Ω m² along b, 33.4 along a and 36.5 along c, with a harmonic mean of 13.8."]}, "run_times": {"this_property": ["r²SCAN single point with band energies, 8 runs (12 atoms, 240 k-points): from 12 s (bands at 93 k-points) to 26 s (bands at 728 k-points) on 16 vCPUs (AMD EPYC), summing to 2.8 min.", "BoltzTraP2, band interpolation and Boltzmann transport, 4 runs (12 atoms, 9 bands): from 3 s (93 irreducible k-points) to 13 s (1,455 irreducible k-points) on 4 vCPUs (AMD EPYC), summing to 26 s.", "Together these used 46 vCPU-minutes."]}}